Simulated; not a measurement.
{"formula": "RbKCu2F8", "space_group": "I-4", "property": "relaxed structure and formation energy", "method": {"name": "r²SCAN", "program": "dft", "known_error": "On oxides and halides in our tests, it missed measured formation enthalpies by 0.07 eV per atom and volumes by 1% on average. Its competing phases and elements may have used any of our builds. Put on one zero, their energies agreed within 0.13 meV per atom in nine of ten, but about one magnetic run in fifty ended in another state."}, "notes": ["DFT took every step of the relaxation. No distortion of lower symmetry was looked for, except any that an order of spins or orbitals brings, so the crystal may be unstable against one.", "The hull is built from a list of measured and predicted phases of these elements, in the same method. Most of those were relaxed by a learned potential and then loosely by DFT, which in a few left the potential's cell as it was.", "In our tests the cohesive energies of 22 transition metals missed by 0.4 eV per atom on average, and a compound carries its elements' errors in proportion.", "A label such as Cu1 counts that element's sites, in the structure's order.", "The formation energy is relative to bcc Rb, bcc K, fcc Cu and F₂ molecules.", "Our list of phases has no other structure of this formula, so none was compared.", "In our tests on oxides and fluorides of Cu or Ag that is beyond divalent, the gap in r²SCAN was typically 45 to 65% narrower than HSE06's, which may itself be too wide."], "values": {"formation_energy_eV_per_atom": -2.139, "energy_above_hull_meV_per_atom": 64, "cohesive_energy_eV_per_atom": 3.51, "band_gap_eV": 1.81, "gap_is_direct": true, "least_direct_gap_eV": 1.81, "density_g_per_cm3": 3.76, "volume_Å3_per_atom": 14.85, "magnetic_order": "none", "dimensions_of_bonding": 3, "is_polar": false, "nearest_neighbours_Å": {"Cu–F": 1.75, "K–F": 2.71, "Rb–F": 2.87}, "neighbours": {"Rb": "12 F (4 at 2.87, 4 at 3.01 and 4 at 3.38 Å) [4 more F at 3.90 Å]", "K": "8 F (4 at 2.71 and 4 at 2.76 Å)", "Cu1": "4 F at 1.75 Å [CuF₄ square]", "Cu2": "4 F at 1.76 Å [CuF₄ square]", "F1": "1 Cu at 1.75 Å, 1 K at 2.76 Å and 2 Rb at 3.01 and 3.38 Å", "F2": "1 Cu at 1.76 Å, 1 K at 2.71 Å and 1 Rb at 2.87 Å"}, "shortest_distances_of_other_pairs_Å": {"Rb–K": 3.9, "Rb–Cu": 3.9, "K–Cu": 3.9, "Cu–Cu": 3.9}, "lowest_mixture_of_other_formulas": [{"formula": "KCuF4", "space_group": "Cmcm", "share_of_atoms": 0.5, "formation_energy_eV_per_atom": -2.201, "structure_is_from": "our own calculations"}, {"formula": "RbCuF4", "space_group": "P-62m", "share_of_atoms": 0.5, "formation_energy_eV_per_atom": -2.205, "structure_is_from": "our own calculations"}], "energy_above_that_mixture_meV_per_atom": 64}, "structure": {"cell": {"a": 5.909, "c": 10.211}, "sites": [["Rb", "2a", 0, 0, 0], ["K", "2c", 0, 0.5, 0.25], ["Cu", "2b", 0, 0, 0.5], ["Cu", "2d", 0, 0.5, 0.75], ["F", "8g", 0.0336, 0.2941, 0.4921], ["F", "8g", 0.0967, 0.7808, 0.7553]], "relaxed_in": "r²SCAN", "before_relaxation": {"source": "a calculated one from the Alexandria database", "space_group": "I-4", "cell": {"a": 5.999, "c": 10.645}, "sites": [["Rb", "2a", 0, 0, 0], ["K", "2c", 0, 0.5, 0.25], ["Cu", "2b", 0, 0, 0.5], ["Cu", "2d", 0, 0.5, 0.75], ["F", "8g", 0.047, 0.293, 0.4905], ["F", "8g", 0.0937, 0.7825, 0.7566]]}}, "notes_on_the_results": {"notes": ["No moments survive from a start with parallel spins.", "The band gap is direct, at a point near k = (0, 0, 0.78). The valence bands are as high at the zone-boundary point k = (0, 0, 1), to within 0.01 eV. The conduction bands are as low at a point near k = (0, 0, 0.56), to within 0.01 eV. Here k is in the reciprocal axes of the conventional cell."]}, "run_times": {"relaxation_and_ground_state": ["The learned potential PET-MAD, first guess at the structure, which DFT may not use (12 atoms): 10 s on 4 vCPUs (AMD EPYC).", "r²SCAN single point, 4 runs (12 atoms): from 14 s (245 k-points) to 18 s (4×4×4 k-mesh, spin-polarised) on 4 vCPUs (Intel Xeon), summing to 64 s.", "r²SCAN relaxation, 3 runs (12 atoms): from 10 s (32 k-points, 5 steps) to 12 s (4×4×4 k-mesh, 5 steps) on 4 vCPUs (Intel Xeon), summing to 32 s.", "r²SCAN single point with band energies, 2 runs (12 atoms, 4×4×4 k-mesh): 11 s (bands at 13 k-points) and 35 s (bands at 64 k-points) on 4 vCPUs (Intel Xeon).", "Together these used 10 vCPU-minutes."]}}